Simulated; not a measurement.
{"formula": "LiPa2PuS4", "space_group": "P2/m", "property": "electric field gradients and quadrupole couplings", "method": {"name": "r²SCAN", "program": "dft", "known_error": "In our tests on 74 crystals, none a known magnet or with a U, 83 quadrupole couplings lay typically 10% from the measured ones, but small ones can be far off, and in four salts with nearly degenerate d orbitals Fe's Mössbauer splittings were mostly 1.6 to 3 times too large."}, "notes": ["The gradients are for atoms at rest. Vzz is the tensor's principal value of largest size. A coupling is the size of eQVzz/h, for the isotope's tabulated quadrupole moment Q (Stone, IAEA, INDC(NDS)-0833, 2021). A site's number counts its element's sites in the structure's order.", "Spin–orbit coupling is left out, which can move the gradients at and beside Pa and Pu. In our tests it moved some heavy elements' by next to nothing, and Bi's in Bi₂Se₃ by over half.", "The gradients are those of the magnetic state, whose order, uneven filling of the orbitals or slight distortion can give a site a gradient or an asymmetry that the structure's symmetry forbids. Where it makes a site's atoms differ, the largest is given. An NQR line leaves out the hyperfine field of that order, which would split it.", "The remaining notes are on the crystal's structure and ground state.", "Few compounds of Pa have been made, so a missing competing phase is likelier than usual.", "A partly filled 5f shell has several states in r²SCAN, and a calculation can end in one that is up to 0.1 eV per atom above the lowest, with another gap and another ranking of the magnetic orders. In our tests, r²SCAN's volumes for metals with moments on uranium, plutonium or americium ran from 6% too small to 15% too large.", "DFT can miss strong correlation in the 5f bands of protactinium and plutonium, so the real states at the Fermi level may be quite different.", "r²SCAN can give a metal moments that are too large, or that the real one lacks, and can choose the wrong order."], "caution": "Some of these results are doubtful; see the notes after them.", "values": {"sites": {"Li": {"Vzz_1e21_V_per_m2": 0.01}, "Pa1": {"Vzz_1e21_V_per_m2": null}, "Pa2": {"Vzz_1e21_V_per_m2": null}, "Pu": {"Vzz_1e21_V_per_m2": null}, "S1": {"Vzz_1e21_V_per_m2": 1.25, "asymmetry": 0.32, "isotope": "33S", "quadrupole_coupling_size_MHz": 2.09, "highest_NQR_line_MHz": 1.06}, "S2": {"Vzz_1e21_V_per_m2": -1.23, "asymmetry": 0.05, "isotope": "33S", "quadrupole_coupling_size_MHz": 2.06, "highest_NQR_line_MHz": 1.03}}}, "structure": {"cell": {"a": 6.59, "b": 3.791, "c": 7.061, "beta": 107.92}, "sites": [["Li", "1a", 0, 0, 0], ["Pa", "1f", 0, 0.5, 0.5], ["Pa", "1g", 0.5, 0, 0.5], ["Pu", "1e", 0.5, 0.5, 0], ["S", "2m", 0.2432, 0, 0.7585], ["S", "2n", 0.2377, 0.5, 0.2387]], "relaxed_in": "r²SCAN", "starting_structure": "a calculated one from the Alexandria database"}, "ground_state": {"method": "r²SCAN", "program": "dft", "energy_above_hull_meV_per_atom": 39, "magnetic_order": "ferrimagnetic"}, "notes_on_the_results": {"notes": ["In 10²¹ V/m², Vzz comes out as −7.53 (asymmetry 0.33) at Pa1, −7.7 (asymmetry 0.07) at Pa2 and +11.2 (asymmetry 0.40) at Pu. That isn't given as a value, since the f shell may be partly filled, and this calculation can't be relied on for which of its orbitals are filled.", "At S1 and S2, a coarser mesh of k-points may change the gradient by up to a quarter, or by 0.04 × 10²¹ V/m² where it is small.", "At Li the asymmetry comes out as 0.15, with Vzz towards a neighbouring S, and 7Li's coupling and highest NQR line as 0.014 and 0.007 MHz. Only Vzz is given as a value, and it shows only that the gradient is near zero, since in a metal so small a one may be mostly the k-mesh's noise.", "The remaining notes are on the crystal's structure and ground state.", "The ground state's moments on protactinium and plutonium are the spins alone, without the orbital moments that spin–orbit coupling brings. The real moments on protactinium and plutonium, and their order, may be quite different, and in many such metals they vanish."]}, "run_times": {"this_property": ["r²SCAN single point with electric field gradients, 2 runs (8 atoms, spin-polarised): 4.7 min (1,120 k-points) and 6.0 min (2,304 k-points) on 16 vCPUs (Intel Xeon)."]}}